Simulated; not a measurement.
{"material": "amorphous SiO₂/largely crystalline HfO₂ with an oxide layer of 75% Ba and 25% Ag", "family": "dipole layers between amorphous silica and largely crystalline hafnia", "design": {"dopant": "Ba", "codopant": "Ag", "share": 25}, "added_cations_1e14_per_cm2": {"Ag": 1.81, "Ba": 5.44}, "method": "Learned potentials made this structure. NEP89 quenched the two films, and PET-MAD relaxed them, and then, with every mass set to 25 u, melted the middle of the stack at 5000 K, held it at 3200 K for 4.5 ps, cooled it to 1400 K in 9 ps and then to 100 K, and relaxed it. r²SCAN at 500 eV (PAW, Γ point, dipole correction) then relaxed it for up to 12 steps, towards 0.12 eV/Å. Atoms tagged 0 stayed where the potentials put them, and those tagged 2 moved as one body. The undoped stacks' and crystalline oxides' values were calculated beforehand in the DFT code, with the same PAW files. A threshold shift is the vacuum step of a blank, which is the same stack with a layer of HfO₂, less this stack's.", "check_against_measurements": "This method missed its check: for six elements, differences between mean shifts were 0.32 V off, where 0.25 was allowed and predicting no change gives 0.44. That supports a large change's direction, and not its size. The other quantities are unchecked. No measured shift was compared for Ag. No measured shift was compared for Ba.", "limits": "There is no silicon channel, gate metal or fixed charge, and the layer was put at the interface by hand. The potentials have no explicit long-range electrostatics. PET-MAD's energies favour large dipoles more than r²SCAN's do, so it probably exaggerates differences between layers. The slab's free faces can set its gap. The melt's height is fixed by an assumed volume for each oxide, which the added thickness mostly repeats.", "note": "This is one small glass. Its step scatters from glass to glass by 0.6 to 1.2 V, depending on the layer, so only the mean of many is a prediction. A state's shares are as the DFT code divides it among the atoms, and another division would give other shares.", "zero_of_the_shifts": "The blank only adds HfO₂ to HfO₂, which should shift nothing, yet its vacuum step lies 0.26 ± 0.05 V from that of the stack with no layer, for an unknown cause. So the zero of these shifts is unsure by about that much, and those from the blank were mostly more negative than the measured ones.", "threshold_shift_of_all_cells_V": {"mean": -1.365, "standard_error": 0.095, "cells": 126, "mean_from_the_stack_with_no_layer": -1.102}, "r2SCAN": {"vacuum_step_hafnia_less_silica_eV": -0.621, "slab_gap_eV": 3.259, "highest_filled_state_shares": {"Si": 0.01, "O": 0.51, "Hf": 0.02, "Ba": 0.01, "Ag": 0.44}, "lowest_empty_state_shares": {"Si": 0.04, "O": 0.49, "Hf": 0.08, "Ba": 0.19, "Ag": 0.2}, "threshold_shift_V": -0.0, "largest_force_left_eV_per_angstrom": 0.123, "dopants": {"Ag": {"effective_coordination_number": 2.15, "oxygen_bond_angstrom": 2.12, "share_of_its_oxygens_on_Si": 0.5, "share_of_its_oxygens_on_Hf": 0.5}, "Ba": {"effective_coordination_number": 5.41, "oxygen_bond_angstrom": 2.734, "share_of_its_oxygens_on_Si": 0.4, "share_of_its_oxygens_on_Hf": 0.6}}, "Si_O_Si_bridges": 46, "oxygens_on_one_Si": 5, "O_O_bonds": 0}, "structure_from_the_learned_potentials": {"cell_angstrom": [10.5, 10.5, 30.0], "elements": "Si O O Si Si O O O O Si O O O Si O Si O Si O O O O Si O Si Si Si Si O O Si O O O Si Si Si Si O O O O Si O O O Si O O O O O O O O Si O O O O O O O O O Si O Si O Si O Si O O O Hf O O Hf O Hf Hf Hf O O Hf Hf O Hf O O O Hf O Hf O O O O O Hf Hf O O Hf O Hf O O O O O O Hf Hf O O Hf O O O O O Hf O Hf O O O Hf O Hf O O O Hf Hf O O Hf O O O O Ba Ba O O O Ba O O O Ag Ba Ag Ba Ba O", "tags": "011110101110101011011100011100110011010010000101001111111101111000100001212211212121211222211211112122212211112111122122121122222212211212112121111111111111111", "positions_angstrom": [[6.169, 8.598, 8.754], [0.219, 0.267, 12.065], [9.854, 3.224, 9.828], [9.575, 10.089, 11.125], [7.85, 4.642, 13.278], [3.147, 6.063, 6.995], [2.495, 5.552, 11.846], [7.966, 6.501, 6.252], [5.486, 8.112, 10.107], [8.037, 7.844, 12.709], [8.213, 3.919, 14.662], [3.481, 0.656, 8.415], [6.371, 3.955, 12.968], [1.668, 5.991, 7.685], [6.388, 8.226, 12.665], [1.436, 3.488, 6.386], [2.344, 9.606, 13.427], [2.871, 0.676, 13.375], [7.749, 8.847, 8.945], [1.643, 4.58, 14.392], [5.056, 1.298, 10.44], [1.417, 7.794, 11.542], [9.06, 3.06, 6.732], [9.16, 4.525, 7.376], [2.323, 1.757, 8.602], [10.07, 3.95, 11.238], [5.026, 4.689, 12.488], [1.512, 6.338, 10.767], [2.502, 4.258, 5.373], [5.231, 5.897, 5.595], [8.842, 7.882, 9.692], [8.663, 4.135, 11.975], [0.892, 1.212, 9.124], [1.892, 6.64, 9.165], [5.359, 7.576, 11.606], [0.155, 1.581, 13.09], [6.396, 6.218, 6.739], [2.494, 8.182, 12.697], [6.425, 4.864, 7.676], [9.197, 1.808, 7.765], [7.759, 6.229, 13.334], [5.918, 7.503, 7.594], [6.14, 3.351, 7.099], [2.119, 2.193, 7.05], [5.834, 2.175, 8.169], [2.919, 2.79, 9.706], [3.899, 4.96, 6.022], [3.946, 8.164, 12.073], [10.445, 3.09, 5.791], [4.702, 3.563, 6.35], [2.35, 7.121, 13.946], [2.914, 1.173, 11.831], [0.201, 5.402, 10.882], [0.399, 2.935, 12.212], [5.36, 5.957, 11.552], [3.766, 2.214, 10.959], [4.287, 3.465, 11.76], [8.962, 0.828, 10.24], [7.493, 2.953, 6.216], [4.138, 5.161, 13.764], [8.379, 7.249, 11.127], [10.046, 8.938, 10.071], [1.528, 1.391, 14.034], [9.209, 6.753, 8.583], [0.376, 6.528, 6.764], [5.028, 0.92, 8.833], [8.332, 9.583, 12.0], [9.854, 1.72, 9.247], [5.696, 10.062, 8.333], [9.309, 6.097, 7.134], [1.32, 4.409, 7.746], [2.545, 5.508, 13.525], [7.352, 10.181, 22.81], [9.188, 4.467, 17.222], [2.098, 2.446, 24.575], [5.602, 3.817, 23.1], [0.651, 3.476, 18.932], [2.015, 8.816, 20.963], [3.854, 6.401, 24.203], [4.294, 1.1, 18.66], [2.101, 3.816, 23.102], [5.602, 10.066, 19.095], [9.101, 9.067, 23.102], [5.571, 3.613, 20.93], [5.604, 5.255, 24.626], [7.15, 2.324, 20.465], [0.32, 7.395, 20.533], [7.35, 7.655, 22.618], [0.354, 6.402, 24.203], [0.349, 7.654, 22.618], [9.101, 7.697, 24.576], [5.584, 8.8, 20.916], [1.893, 10.043, 19.131], [5.603, 0.006, 24.625], [2.121, 4.935, 19.428], [0.353, 8.677, 18.919], [9.104, 3.281, 20.751], [5.6, 1.043, 20.764], [2.098, 7.696, 24.578], [10.467, 0.73, 19.417], [2.101, 9.066, 23.104], [7.353, 6.402, 24.202], [3.846, 7.654, 22.619], [9.001, 9.935, 17.042], [0.352, 1.153, 24.2], [0.351, 10.18, 22.812], [0.549, 2.293, 20.491], [7.497, 6.031, 18.886], [2.254, 1.108, 20.414], [9.112, 6.236, 20.786], [0.348, 2.404, 22.616], [3.725, 8.994, 19.092], [2.189, 3.586, 20.997], [9.155, 4.823, 19.134], [7.35, 7.351, 20.505], [9.101, 0.005, 24.626], [3.845, 2.404, 22.616], [5.567, 5.03, 18.897], [0.353, 4.931, 22.813], [2.102, 0.004, 24.626], [5.421, 5.784, 17.055], [5.599, 2.447, 24.571], [7.348, 8.664, 18.988], [3.794, 7.53, 20.513], [2.104, 5.254, 24.627], [3.852, 1.153, 24.201], [9.099, 2.447, 24.572], [3.852, 4.93, 22.812], [5.599, 7.697, 24.574], [9.102, 3.818, 23.1], [7.591, 0.8, 19.168], [7.352, 1.154, 24.199], [3.851, 10.18, 22.812], [5.526, 6.313, 20.482], [3.823, 3.723, 18.874], [5.601, 9.068, 23.101], [3.986, 2.234, 20.368], [7.347, 2.406, 22.615], [7.089, 3.511, 18.825], [9.053, 9.835, 19.008], [9.103, 5.256, 24.626], [9.107, 8.82, 20.939], [7.352, 4.933, 22.81], [5.592, 9.494, 17.162], [3.314, 1.936, 16.535], [3.704, 7.885, 16.728], [9.38, 1.384, 14.03], [2.024, 10.295, 17.177], [4.22, 0.942, 14.156], [6.773, 0.956, 12.833], [8.761, 8.323, 14.09], [2.09, 6.285, 20.915], [0.398, 5.982, 18.984], [6.73, 4.778, 15.88], [8.41, 2.116, 16.687], [0.132, 4.647, 15.784], [7.427, 7.848, 16.462], [0.138, 9.584, 15.206], [3.539, 6.302, 18.824]]}, "structure_after_r2SCAN": {"cell_angstrom": [10.5, 10.5, 30.0], "elements": "Si O O Si Si O O O O Si O O O Si O Si O Si O O O O Si O Si Si Si Si O O Si O O O Si Si Si Si O O O O Si O O O Si O O O O O O O O Si O O O O O O O O O Si O Si O Si O Si O O O Hf O O Hf O Hf Hf Hf O O Hf Hf O Hf O O O Hf O Hf O O O O O Hf Hf O O Hf O Hf O O O O O O Hf Hf O O Hf O O O O O Hf O Hf O O O Hf O Hf O O O Hf Hf O O Hf O O O O Ba Ba O O O Ba O O O Ag Ba Ag Ba Ba O", "tags": "011110101110101011011100011100110011010010000101001111111101111000100001212211212121211222211211112122212211112111122122121122222212211212112121111111111111111", "positions_angstrom": [[6.169, 8.598, 8.754], [0.202, 0.264, 12.05], [9.818, 3.24, 9.79], [9.521, 10.095, 11.14], [7.802, 4.593, 13.223], [3.147, 6.063, 6.995], [2.468, 5.54, 11.836], [7.966, 6.501, 6.252], [5.512, 8.106, 10.114], [8.053, 7.806, 12.667], [7.949, 3.79, 14.61], [3.481, 0.656, 8.415], [6.367, 3.932, 12.73], [1.668, 5.991, 7.685], [6.385, 8.117, 12.698], [1.436, 3.488, 6.386], [2.349, 9.582, 13.442], [2.926, 0.622, 13.241], [7.749, 8.847, 8.945], [1.634, 4.617, 14.428], [5.09, 1.324, 10.417], [1.408, 7.792, 11.525], [9.06, 3.06, 6.732], [9.16, 4.525, 7.376], [2.323, 1.757, 8.602], [10.108, 3.951, 11.194], [4.975, 4.64, 12.402], [1.5, 6.34, 10.757], [2.502, 4.258, 5.373], [5.231, 5.897, 5.595], [8.837, 7.884, 9.686], [8.775, 4.054, 12.058], [0.892, 1.212, 9.124], [1.892, 6.64, 9.165], [5.346, 7.553, 11.602], [0.285, 1.637, 12.98], [6.396, 6.218, 6.739], [2.486, 8.171, 12.671], [6.425, 4.864, 7.676], [9.197, 1.808, 7.765], [7.802, 6.175, 13.304], [5.918, 7.503, 7.594], [6.14, 3.351, 7.099], [2.119, 2.193, 7.05], [5.834, 2.175, 8.169], [2.936, 2.797, 9.681], [3.899, 4.96, 6.022], [3.945, 8.182, 12.062], [10.445, 3.09, 5.791], [4.702, 3.563, 6.35], [2.379, 7.106, 13.913], [2.914, 1.015, 11.67], [0.178, 5.426, 10.839], [0.563, 2.947, 12.05], [5.26, 5.936, 11.489], [3.769, 2.157, 10.925], [4.145, 3.399, 11.818], [8.962, 0.827, 10.226], [7.493, 2.953, 6.216], [4.134, 5.083, 13.729], [8.359, 7.224, 11.096], [10.023, 8.933, 10.103], [1.671, 1.468, 13.872], [9.209, 6.753, 8.583], [0.376, 6.528, 6.764], [5.028, 0.92, 8.833], [8.27, 9.594, 12.002], [9.854, 1.72, 9.247], [5.696, 10.062, 8.333], [9.309, 6.097, 7.134], [1.32, 4.409, 7.746], [2.558, 5.501, 13.505], [7.141, 10.973, 22.331], [8.915, 5.834, 16.676], [1.888, 3.237, 24.096], [5.392, 4.608, 22.621], [0.307, 4.258, 18.392], [1.858, 9.604, 20.48], [3.643, 7.192, 23.724], [3.728, 1.641, 18.38], [1.891, 4.607, 22.623], [5.431, 10.826, 18.671], [8.89, 9.859, 22.624], [5.356, 4.396, 20.424], [5.394, 6.047, 24.147], [6.974, 3.121, 19.979], [0.162, 8.213, 20.032], [7.14, 8.447, 22.14], [0.143, 7.194, 23.724], [0.138, 8.446, 22.139], [8.891, 8.488, 24.097], [5.385, 9.588, 20.458], [1.882, 10.893, 18.696], [5.393, 0.797, 24.146], [1.899, 5.702, 18.907], [0.216, 9.49, 18.438], [8.895, 4.092, 20.334], [5.38, 1.864, 20.189], [1.888, 8.487, 24.099], [10.252, 1.561, 18.854], [1.89, 9.858, 22.625], [7.143, 7.193, 23.723], [3.636, 8.446, 22.14], [8.788, 10.587, 16.593], [0.141, 1.944, 23.721], [0.141, 10.971, 22.333], [0.281, 3.079, 20.018], [7.204, 6.795, 18.507], [1.948, 1.894, 20.121], [8.935, 7.03, 20.249], [0.137, 3.195, 22.137], [3.583, 9.628, 18.567], [1.916, 4.388, 20.484], [8.915, 5.666, 18.653], [7.126, 8.136, 20.067], [8.891, 0.797, 24.147], [3.635, 3.195, 22.138], [5.32, 5.767, 18.499], [0.143, 5.723, 22.334], [1.892, 0.796, 24.148], [5.314, 6.419, 16.607], [5.388, 3.238, 24.092], [7.124, 9.409, 18.531], [3.596, 8.253, 20.048], [1.894, 6.045, 24.149], [3.642, 1.944, 23.722], [8.888, 3.238, 24.093], [3.642, 5.722, 22.334], [5.389, 8.488, 24.095], [8.892, 4.609, 22.621], [7.449, 1.541, 18.791], [7.142, 1.945, 23.72], [3.64, 10.971, 22.334], [5.304, 7.085, 20.081], [3.602, 4.383, 18.39], [5.391, 9.859, 22.623], [3.703, 2.995, 19.94], [7.137, 3.198, 22.137], [7.015, 4.303, 18.359], [8.866, 10.57, 18.553], [8.892, 6.047, 24.147], [8.917, 9.597, 20.464], [7.142, 5.724, 22.331], [5.443, 10.477, 16.726], [3.388, 2.501, 16.013], [3.776, 8.7, 16.201], [9.566, 1.581, 13.993], [1.815, 11.084, 16.727], [4.29, 0.893, 13.982], [6.967, 1.053, 13.369], [8.884, 8.268, 13.984], [1.898, 7.053, 20.405], [0.232, 6.792, 18.495], [6.554, 4.922, 15.774], [9.287, 2.734, 16.462], [0.019, 5.531, 15.412], [7.399, 8.073, 16.185], [0.131, 9.694, 15.253], [3.405, 6.967, 18.359]]}, "run_times": ["melt and quench of 2 cells with the learned potential PET-MAD, 64 runs (159 atoms): 2,078 to 5,082 s each on 4 vCPUs (AMD EPYC, Intel Xeon).", "r²SCAN relaxation, 126 runs (159 atoms): 127 to 819 s each on 16 vCPUs (AMD EPYC, Intel Xeon).", "HSE06 single point, 4 runs (159 atoms): 568 to 1,014 s each on 16 vCPUs (AMD EPYC, Intel Xeon)."]}